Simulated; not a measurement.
{"material": "amorphous Ti₀.₈Be₀.₂O₁.₁N₀.₄₇ on GaN", "family": "amorphous insulators on GaN and silicon carbide", "design": {"channel": "GaN", "host": "Ti", "guest": "Be", "share": 0.2, "nitrogen": 0.3}, "what": "one periodic stack of amorphous Ti₀.₈Be₀.₂O₁.₁N₀.₄₇ and GaN(0001), with two interfaces", "formula": "Be9Ga120Ti37H18N144O56", "method": "Quenched from the melt with the learned potential PET-MAD, and partly relaxed in r²SCAN with the channel's inner planes held. The barriers use this stack's line-up, HSE06 edges for the channel, and dielectric-dependent PBE0 edges for the vibrating glass. The channel is two mirrored halves, whose backs are capped with hydrogen and face each other across a gap.", "check_against_measurements": {"summary": "Barriers for holes were compared with 18 photoemission values from three groups, mostly of simple oxides on GaN. A change of insulator within one group's values was 0.63 eV off, against 1.03 eV for predicting no change, but among the metal oxides alone it was hardly better than predicting no change. Barriers for electrons failed the same check (1.6 eV off, no better than no change), and oxynitrides, the interface's own dipole and the other properties are unchecked.", "properties": {"barrier for holes": {"bar": "missed, with an error in a change of 0.63 eV, where 0.5 was allowed and predicting no change gives 1.03", "least_change_taken_as_resolved": "0.65 eV"}}, "failed": {"barrier for electrons": "an error in a change of 1.63 eV, against a bar of 0.50 and 1.60 for predicting no change"}}, "known_limit": "Against 12 measured cases on GaN and SiC, ten of this method's conduction edges were within about 0.8 eV, as often high as low. MgO's was about 3 eV too low, and that of an oxide of Al and Ti 1.5 eV too high. So a change in the barrier for electrons between insulators was no better than predicting none.", "caveats": ["By our own rule, a cell is partly crystallised if its cations' strongest Bragg peak is over half a perfect crystal's. Glassy ones have 0.15 to 0.4 of it, and some lie between.", "The hybrid's gaps of these glasses can miss those of real films by about 2 eV either way. Silica's is 9.9 eV against a measured 8.9 (Afanas'ev and Stesmans, 2000), and MgO's barriers on GaN are 2.3 eV for holes and 0.1 for electrons, against a measured 1.2 and 2.8 (Supardan and colleagues, 2019)."], "against_photoemission": "This very pair wasn't compared. In the check's TiO₂ on GaN, the insulator's conduction edge over the channel's valence edge is 0.53 eV above one group's measured value, and the barrier for holes is 0.34 eV above one group's measured value. Nitrogen moves the valence edge, and this design may miss by another amount.", "quench_ps": 14.1, "partly_crystallised": false, "strongest_bragg_peak_of_the_cations": 0.304, "barriers_ev": {"electrons": 0.208, "holes": -0.123}, "r2scan_gap_at_one_k_point_ev": 1.989, "largest_force_left_ev_angstrom": 0.163, "structure_from_learned_potential": {"lattice_angstrom": [[9.567, 5.524, 0.0], [-9.567, 5.524, 0.0], [0.0, 0.0, 43.644]], "sites_fractional": [["Ga", 0.0041, 0.5064, 0.642], ["Ga", 0.1685, 0.8402, 0.6449], ["Ga", 0.006, 0.0058, 0.6425], ["Ga", 0.1672, 0.335, 0.6411], ["Ga", 0.3361, 0.6772, 0.6406], ["Ga", 0.3391, 0.1692, 0.645], ["Ga", 0.4992, 0.5116, 0.645], ["Ga", 0.6737, 0.8402, 0.6409], ["Ga", 0.5045, 0.0015, 0.6458], ["Ga", 0.6665, 0.3349, 0.6425], ["Ga", 0.8361, 0.671, 0.641], ["Ga", 0.8352, 0.1691, 0.6432], ["N", 0.1669, 0.6746, 0.6272], ["N", 0.3388, 0.0028, 0.6295], ["N", 0.1737, 0.1699, 0.6283], ["N", 0.3322, 0.5058, 0.6283], ["N", 0.5063, 0.8399, 0.6277], ["N", 0.4997, 0.3418, 0.6302], ["N", 0.6673, 0.6679, 0.6279], ["N", 0.841, 0.0066, 0.6271], ["N", 0.6679, 0.1682, 0.6286], ["N", 0.8337, 0.5013, 0.6287], ["N", 0.0028, 0.8384, 0.6276], ["N", 0.0007, 0.3375, 0.6284], ["Ga", 0.1664, 0.6683, 0.5831], ["Ga", 0.3342, 1.0, 0.5844], ["Ga", 0.1678, 0.1663, 0.5835], ["Ga", 0.3337, 0.5008, 0.5833], ["Ga", 0.501, 0.8351, 0.5832], ["Ga", 0.4992, 0.3344, 0.5844], ["Ga", 0.6662, 0.6661, 0.5832], ["Ga", 0.8349, 0.0011, 0.583], ["Ga", 0.6664, 0.1659, 0.5839], ["Ga", 0.8332, 0.4998, 0.5834], ["Ga", 0.0012, 0.8345, 0.5833], ["Ga", 0.9996, 0.3336, 0.5834], ["N", 0.0, 0.5, 0.5687], ["N", 0.1667, 0.8333, 0.5687], ["N", 0.0, 0.0, 0.5687], ["N", 0.1667, 0.3333, 0.5687], ["N", 0.3333, 0.6667, 0.5687], ["N", 0.3333, 0.1667, 0.5687], ["N", 0.5, 0.5, 0.5687], ["N", 0.6667, 0.8333, 0.5687], ["N", 0.5, 0.0, 0.5687], ["N", 0.6667, 0.3333, 0.5687], ["N", 0.8333, 0.6667, 0.5687], ["N", 0.8333, 0.1667, 0.5687], ["Ga", 0.0, 0.5, 0.5239], ["Ga", 0.1667, 0.8333, 0.5239], ["Ga", 0.0, 0.0, 0.5239], ["Ga", 0.1667, 0.3333, 0.5239], ["Ga", 0.3333, 0.6667, 0.5239], ["Ga", 0.3333, 0.1667, 0.5239], ["Ga", 0.5, 0.5, 0.5239], ["Ga", 0.6667, 0.8333, 0.5239], ["Ga", 0.5, 0.0, 0.5239], ["Ga", 0.6667, 0.3333, 0.5239], ["Ga", 0.8333, 0.6667, 0.5239], ["Ga", 0.8333, 0.1667, 0.5239], ["N", 0.1667, 0.6667, 0.5092], ["N", 0.3333, 1.0, 0.5092], ["N", 0.1667, 0.1667, 0.5092], ["N", 0.3333, 0.5, 0.5092], ["N", 0.5, 0.8333, 0.5092], ["N", 0.5, 0.3333, 0.5092], ["N", 0.6667, 0.6667, 0.5092], ["N", 0.8333, 1.0, 0.5092], ["N", 0.6667, 0.1667, 0.5092], ["N", 0.8333, 0.5, 0.5092], ["N", 0.0, 0.8333, 0.5092], ["N", 1.0, 0.3333, 0.5092], ["Ga", 0.1667, 0.6667, 0.4644], ["Ga", 0.3333, 1.0, 0.4644], ["Ga", 0.1667, 0.1667, 0.4644], ["Ga", 0.3333, 0.5, 0.4644], ["Ga", 0.5, 0.8333, 0.4644], ["Ga", 0.5, 0.3333, 0.4644], ["Ga", 0.6667, 0.6667, 0.4644], ["Ga", 0.8333, 1.0, 0.4644], ["Ga", 0.6667, 0.1667, 0.4644], ["Ga", 0.8333, 0.5, 0.4644], ["Ga", 0.0, 0.8333, 0.4644], ["Ga", 1.0, 0.3333, 0.4644], ["N", 0.0, 0.5, 0.4497], ["N", 0.1667, 0.8333, 0.4497], ["N", 0.0, 0.0, 0.4497], ["N", 0.1667, 0.3333, 0.4497], ["N", 0.3333, 0.6667, 0.4497], ["N", 0.3333, 0.1667, 0.4497], ["N", 0.5, 0.5, 0.4497], ["N", 0.6667, 0.8333, 0.4497], ["N", 0.5, 0.0, 0.4497], ["N", 0.6667, 0.3333, 0.4497], ["N", 0.8333, 0.6667, 0.4497], ["N", 0.8333, 0.1667, 0.4497], ["Ga", 0.0, 0.5, 0.4048], ["Ga", 0.1667, 0.8333, 0.4048], ["Ga", 0.0, 0.0, 0.4048], ["Ga", 0.1667, 0.3333, 0.4048], ["Ga", 0.3333, 0.6667, 0.4048], ["Ga", 0.3333, 0.1667, 0.4048], ["Ga", 0.5, 0.5, 0.4048], ["Ga", 0.6667, 0.8333, 0.4048], ["Ga", 0.5, 0.0, 0.4048], ["Ga", 0.6667, 0.3333, 0.4048], ["Ga", 0.8333, 0.6667, 0.4048], ["Ga", 0.8333, 0.1667, 0.4048], ["N", 0.1667, 0.6667, 0.3902], ["N", 0.3333, 1.0, 0.3902], ["N", 0.1667, 0.1667, 0.3902], ["N", 0.3333, 0.5, 0.3902], ["N", 0.5, 0.8333, 0.3902], ["N", 0.5, 0.3333, 0.3902], ["N", 0.6667, 0.6667, 0.3902], ["N", 0.8333, 1.0, 0.3902], ["N", 0.6667, 0.1667, 0.3902], ["N", 0.8333, 0.5, 0.3902], ["N", 0.0, 0.8333, 0.3902], ["N", 1.0, 0.3333, 0.3902], ["H", 0.3333, 1.0, 0.3668], ["H", 0.1667, 0.1667, 0.3668], ["H", 0.3333, 0.5, 0.3668], ["H", 0.5, 0.8333, 0.3668], ["H", 0.6667, 0.6667, 0.3668], ["H", 0.6667, 0.1667, 0.3668], ["H", 0.8333, 0.5, 0.3668], ["H", 0.0, 0.8333, 0.3668], ["H", 1.0, 0.3333, 0.3668], ["Ga", 0.9962, 0.4958, 0.9988], ["Ga", 0.1642, 0.8315, 0.9998], ["Ga", 0.9968, 0.9941, 0.9998], ["Ga", 0.1663, 0.3313, 0.0001], ["Ga", 0.3331, 0.6628, 0.9956], ["Ga", 0.3348, 0.1632, 0.9996], ["Ga", 0.5011, 0.497, 0.0022], ["Ga", 0.6667, 0.8313, 0.0034], ["Ga", 0.5019, 0.9987, 0.0006], ["Ga", 0.6683, 0.3294, 0.0004], ["Ga", 0.8324, 0.6629, 0.001], ["Ga", 0.8306, 0.1615, 0.002], ["N", 0.1668, 0.6636, 0.0119], ["N", 0.3328, 0.9961, 0.0143], ["N", 0.1663, 0.1635, 0.0131], ["N", 0.3326, 0.4992, 0.0139], ["N", 0.4951, 0.8275, 0.0138], ["N", 0.4994, 0.3293, 0.0151], ["N", 0.6664, 0.6633, 0.0162], ["N", 0.8343, 0.9978, 0.0162], ["N", 0.6661, 0.1636, 0.0161], ["N", 0.8335, 0.4972, 0.0154], ["N", 0.999, 0.8301, 0.0151], ["N", 0.0001, 0.3315, 0.0145], ["Ga", 0.1671, 0.6661, 0.0583], ["Ga", 0.3333, 0.9996, 0.0593], ["Ga", 0.1668, 0.1663, 0.0589], ["Ga", 0.3332, 0.5007, 0.0591], ["Ga", 0.4983, 0.832, 0.0592], ["Ga", 0.5001, 0.3325, 0.0597], ["Ga", 0.667, 0.666, 0.0604], ["Ga", 0.8341, 0.0001, 0.0603], ["Ga", 0.6665, 0.1665, 0.0601], ["Ga", 0.8335, 0.4995, 0.0597], ["Ga", 1.0, 0.833, 0.0596], ["Ga", 0.0002, 0.3336, 0.0594], ["N", 0.0, 0.5, 0.0742], ["N", 0.1667, 0.8333, 0.0742], ["N", 0.0, 0.0, 0.0742], ["N", 0.1667, 0.3333, 0.0742], ["N", 0.3333, 0.6667, 0.0742], ["N", 0.3333, 0.1667, 0.0742], ["N", 0.5, 0.5, 0.0742], ["N", 0.6667, 0.8333, 0.0742], ["N", 0.5, 0.0, 0.0742], ["N", 0.6667, 0.3333, 0.0742], ["N", 0.8333, 0.6667, 0.0742], ["N", 0.8333, 0.1667, 0.0742], ["Ga", 0.0, 0.5, 0.119], ["Ga", 0.1667, 0.8333, 0.119], ["Ga", 0.0, 0.0, 0.119], ["Ga", 0.1667, 0.3333, 0.119], ["Ga", 0.3333, 0.6667, 0.119], ["Ga", 0.3333, 0.1667, 0.119], ["Ga", 0.5, 0.5, 0.119], ["Ga", 0.6667, 0.8333, 0.119], ["Ga", 0.5, 0.0, 0.119], ["Ga", 0.6667, 0.3333, 0.119], ["Ga", 0.8333, 0.6667, 0.119], ["Ga", 0.8333, 0.1667, 0.119], ["N", 0.1667, 0.6667, 0.1337], ["N", 0.3333, 1.0, 0.1337], ["N", 0.1667, 0.1667, 0.1337], ["N", 0.3333, 0.5, 0.1337], ["N", 0.5, 0.8333, 0.1337], ["N", 0.5, 0.3333, 0.1337], ["N", 0.6667, 0.6667, 0.1337], ["N", 0.8333, 1.0, 0.1337], ["N", 0.6667, 0.1667, 0.1337], ["N", 0.8333, 0.5, 0.1337], ["N", 0.0, 0.8333, 0.1337], ["N", 1.0, 0.3333, 0.1337], ["Ga", 0.1667, 0.6667, 0.1785], ["Ga", 0.3333, 1.0, 0.1785], ["Ga", 0.1667, 0.1667, 0.1785], ["Ga", 0.3333, 0.5, 0.1785], ["Ga", 0.5, 0.8333, 0.1785], ["Ga", 0.5, 0.3333, 0.1785], ["Ga", 0.6667, 0.6667, 0.1785], ["Ga", 0.8333, 1.0, 0.1785], ["Ga", 0.6667, 0.1667, 0.1785], ["Ga", 0.8333, 0.5, 0.1785], ["Ga", 0.0, 0.8333, 0.1785], ["Ga", 1.0, 0.3333, 0.1785], ["N", 0.0, 0.5, 0.1932], ["N", 0.1667, 0.8333, 0.1932], ["N", 0.0, 0.0, 0.1932], ["N", 0.1667, 0.3333, 0.1932], ["N", 0.3333, 0.6667, 0.1932], ["N", 0.3333, 0.1667, 0.1932], ["N", 0.5, 0.5, 0.1932], ["N", 0.6667, 0.8333, 0.1932], ["N", 0.5, 0.0, 0.1932], ["N", 0.6667, 0.3333, 0.1932], ["N", 0.8333, 0.6667, 0.1932], ["N", 0.8333, 0.1667, 0.1932], ["Ga", 0.0, 0.5, 0.238], ["Ga", 0.1667, 0.8333, 0.238], ["Ga", 0.0, 0.0, 0.238], ["Ga", 0.1667, 0.3333, 0.238], ["Ga", 0.3333, 0.6667, 0.238], ["Ga", 0.3333, 0.1667, 0.238], ["Ga", 0.5, 0.5, 0.238], ["Ga", 0.6667, 0.8333, 0.238], ["Ga", 0.5, 0.0, 0.238], ["Ga", 0.6667, 0.3333, 0.238], ["Ga", 0.8333, 0.6667, 0.238], ["Ga", 0.8333, 0.1667, 0.238], ["N", 0.1667, 0.6667, 0.2527], ["N", 0.3333, 1.0, 0.2527], ["N", 0.1667, 0.1667, 0.2527], ["N", 0.3333, 0.5, 0.2527], ["N", 0.5, 0.8333, 0.2527], ["N", 0.5, 0.3333, 0.2527], ["N", 0.6667, 0.6667, 0.2527], ["N", 0.8333, 1.0, 0.2527], ["N", 0.6667, 0.1667, 0.2527], ["N", 0.8333, 0.5, 0.2527], ["N", 0.0, 0.8333, 0.2527], ["N", 1.0, 0.3333, 0.2527], ["H", 0.3333, 1.0, 0.2761], ["H", 0.1667, 0.1667, 0.2761], ["H", 0.3333, 0.5, 0.2761], ["H", 0.5, 0.8333, 0.2761], ["H", 0.6667, 0.6667, 0.2761], ["H", 0.6667, 0.1667, 0.2761], ["H", 0.8333, 0.5, 0.2761], ["H", 0.0, 0.8333, 0.2761], ["H", 1.0, 0.3333, 0.2761], ["N", 0.3623, 0.2827, 0.7913], ["O", 0.4744, 0.5502, 0.6867], ["Ti", 0.658, 0.123, 0.9321], ["O", 0.8459, 0.3347, 0.7982], ["Ti", 0.3245, 0.4472, 0.812], ["N", 0.8255, 0.6535, 0.9573], ["N", 0.8578, 0.7183, 0.8004], ["Be", 0.0625, 0.1417, 0.824], ["O", 0.6572, 0.4688, 0.9111], ["N", 0.5236, 0.7987, 0.7294], ["Ti", 0.1848, 0.1514, 0.7707], ["N", 0.362, 0.3737, 0.8476], ["Ti", 0.7969, 0.001, 0.8118], ["Ti", 0.2345, 0.6698, 0.808], ["Ti", 0.689, 0.6934, 0.8206], ["Be", 0.3882, 0.0029, 0.7876], ["O", 0.6397, 0.3095, 0.6844], ["O", 0.9269, 0.5551, 0.8379], ["N", 0.9235, 0.1451, 0.8377], ["Ti", 0.0272, 0.358, 0.8193], ["O", 0.1509, 0.8616, 0.6869], ["Be", 0.5695, 0.0562, 0.8186], ["N", 0.0765, 0.5162, 0.7876], ["O", 0.2272, 0.5222, 0.722], ["O", 0.3427, 0.8722, 0.9073], ["N", 0.2164, 0.5201, 0.8343], ["N", 0.0969, 0.749, 0.7909], ["Ti", 0.057, 0.4879, 0.7459], ["O", 0.3941, 0.3559, 0.9105], ["O", 0.863, 0.0025, 0.7315], ["O", 0.9749, 0.9718, 0.9576], ["O", 0.5228, 0.0091, 0.9584], ["O", 0.5044, 0.4988, 0.9592], ["O", 0.1633, 0.3132, 0.6835], ["Ti", 0.3937, 0.8997, 0.8567], ["O", 0.7037, 0.4349, 0.7839], ["O", 0.3721, 0.9434, 0.7522], ["N", 0.169, 0.7082, 0.7295], ["O", 0.6827, 0.8257, 0.9615], ["O", 0.9724, 0.7951, 0.7374], ["Ti", 0.8444, 0.8447, 0.7033], ["O", 0.1831, 0.0299, 0.7377], ["Ti", 0.9879, 0.666, 0.7102], ["Ti", 0.9956, 0.1808, 0.7102], ["O", 0.0251, 0.0126, 0.6865], ["O", 0.167, 0.3498, 0.9565], ["O", 0.1575, 0.8534, 0.9572], ["Be", 0.1869, 0.6166, 0.6986], ["N", 0.1463, 0.971, 0.9072], ["Ti", 0.1712, 0.8584, 0.7541], ["N", 0.8283, 0.1493, 0.9583], ["Ti", 0.6488, 0.8211, 0.8853], ["O", 0.6936, 0.0718, 0.798], ["Ti", 0.8544, 0.0036, 0.9315], ["Ti", 0.6828, 0.2453, 0.7752], ["O", 0.454, 0.7772, 0.8727], ["Ti", 0.3319, 0.4592, 0.9334], ["Ti", 0.5304, 0.6857, 0.7647], ["Ti", 0.8275, 0.5087, 0.9337], ["O", 0.5341, 0.272, 0.7443], ["O", 0.9696, 0.4706, 0.956], ["Be", 0.1694, 0.9953, 0.8691], ["N", 0.6935, 0.8219, 0.7869], ["Be", 0.1795, 0.0145, 0.7001], ["O", 0.2158, 0.76, 0.8455], ["Ti", 0.5157, 0.4398, 0.8749], ["O", 0.5753, 0.0722, 0.8551], ["Ti", 0.694, 0.0176, 0.712], ["Ti", 0.0371, 0.6707, 0.8681], ["Ti", 0.3589, 0.2123, 0.8325], ["Ti", 0.5219, 0.3052, 0.9348], ["Ti", 0.8519, 0.8321, 0.7675], ["N", 0.9796, 0.1719, 0.9092], ["O", 0.5124, 0.1588, 0.9097], ["N", 0.8046, 0.8226, 0.9103], ["Ti", 0.8762, 0.1892, 0.8781], ["O", 0.7098, 0.7193, 0.7336], ["O", 0.5205, 0.15, 0.7991], ["O", 0.1588, 0.0945, 0.8419], ["N", 0.8412, 0.1472, 0.6862], ["Ti", 0.5273, 0.4094, 0.7706], ["O", 0.1568, 0.6182, 0.8912], ["Be", 0.5081, 0.1547, 0.8721], ["N", 0.6979, 0.8409, 0.6835], ["O", 0.3317, 0.642, 0.9517], ["Ti", 0.0593, 0.8811, 0.8133], ["N", 0.987, 0.0007, 0.7919], ["O", 0.003, 0.3721, 0.8648], ["O", 0.8587, 0.6914, 0.6836], ["O", 0.0328, 0.5464, 0.684], ["O", 0.3554, 0.1597, 0.9568], ["O", 0.6313, 0.6178, 0.8609], ["O", 0.5353, 0.2973, 0.8572], ["O", 0.1995, 0.2627, 0.7374], ["Ti", 0.333, 0.7007, 0.9094], ["O", 0.0442, 0.8406, 0.855], ["Ti", 0.3894, 0.8398, 0.7169], ["O", 0.4559, 0.4955, 0.7439], ["Ti", 0.9845, 0.8212, 0.9277], ["N", 0.138, 0.287, 0.8009], ["O", 0.2411, 0.0092, 0.7929], ["O", 0.3682, 0.6468, 0.7854], ["O", 0.2609, 0.4877, 0.8996], ["N", 0.6698, 0.3221, 0.9573], ["Ti", 0.5205, 0.1778, 0.7084], ["Be", 0.1613, 0.4915, 0.8717], ["Be", 0.5793, 0.7064, 0.7048], ["O", 0.3215, 0.7169, 0.6812], ["O", 0.6735, 0.1451, 0.7384], ["O", 0.3421, 0.1433, 0.6882], ["N", 0.9482, 0.6559, 0.9062], ["O", 0.9823, 0.3027, 0.7363], ["N", 0.5187, 0.0026, 0.6909], ["N", 0.6998, 0.0017, 0.9041], ["Ti", 0.9691, 0.3039, 0.9374], ["O", 0.5235, 0.6648, 0.9127], ["N", 0.5388, 0.5557, 0.7991], ["Ti", 0.2875, 0.9873, 0.9302], ["O", 0.9103, 0.5244, 0.7414], ["Ti", 0.908, 0.5528, 0.7955], ["Ti", 0.309, 0.4231, 0.7131], ["Ti", 0.6706, 0.6821, 0.9393], ["O", 0.4167, 0.9034, 0.8131], ["O", 0.7186, 0.8683, 0.8444], ["O", 0.338, 0.0447, 0.8611], ["O", 0.8258, 0.2937, 0.9103]]}, "structure_after_r2scan": {"lattice_angstrom": [[9.567, 5.524, 0.0], [-9.567, 5.524, 0.0], [0.0, 0.0, 43.644]], "sites_fractional": [["Ga", 0.003, 0.5059, 0.6421], ["Ga", 0.1675, 0.8399, 0.645], ["Ga", 0.0044, 0.0043, 0.6427], ["Ga", 0.1659, 0.3336, 0.6413], ["Ga", 0.3338, 0.6756, 0.6412], ["Ga", 0.3378, 0.1681, 0.6449], ["Ga", 0.4974, 0.5102, 0.6452], ["Ga", 0.6721, 0.8387, 0.6412], ["Ga", 0.5029, 0.0006, 0.6458], ["Ga", 0.665, 0.3338, 0.6425], ["Ga", 0.835, 0.67, 0.6412], ["Ga", 0.8341, 0.1678, 0.6433], ["N", 0.1658, 0.674, 0.6273], ["N", 0.338, 0.0026, 0.6293], ["N", 0.1723, 0.1687, 0.6284], ["N", 0.3306, 0.5048, 0.6284], ["N", 0.5042, 0.8382, 0.6279], ["N", 0.4986, 0.3408, 0.6301], ["N", 0.666, 0.6666, 0.628], ["N", 0.8396, 0.0053, 0.6271], ["N", 0.667, 0.1675, 0.6287], ["N", 0.8326, 0.5003, 0.6287], ["N", 0.0014, 0.8372, 0.6276], ["N", 0.9998, 0.3368, 0.6285], ["Ga", 0.1664, 0.6684, 0.5833], ["Ga", 0.3341, 0.9999, 0.5844], ["Ga", 0.1677, 0.1663, 0.5836], ["Ga", 0.3334, 0.5008, 0.5835], ["Ga", 0.5007, 0.8349, 0.5834], ["Ga", 0.499, 0.3344, 0.5844], ["Ga", 0.6661, 0.6661, 0.5834], ["Ga", 0.8348, 0.001, 0.5831], ["Ga", 0.6662, 0.1658, 0.5839], ["Ga", 0.8332, 0.4998, 0.5835], ["Ga", 0.0011, 0.8344, 0.5834], ["Ga", 0.9995, 0.3335, 0.5835], ["N", 0.0, 0.5, 0.5687], ["N", 0.1667, 0.8333, 0.5687], ["N", 0.0, 0.0, 0.5687], ["N", 0.1667, 0.3333, 0.5687], ["N", 0.3333, 0.6667, 0.5687], ["N", 0.3333, 0.1667, 0.5687], ["N", 0.5, 0.5, 0.5687], ["N", 0.6667, 0.8333, 0.5687], ["N", 0.5, 0.0, 0.5687], ["N", 0.6667, 0.3333, 0.5687], ["N", 0.8333, 0.6667, 0.5687], ["N", 0.8333, 0.1667, 0.5687], ["Ga", 0.0, 0.5, 0.5239], ["Ga", 0.1667, 0.8333, 0.5239], ["Ga", 0.0, 0.0, 0.5239], ["Ga", 0.1667, 0.3333, 0.5239], ["Ga", 0.3333, 0.6667, 0.5239], ["Ga", 0.3333, 0.1667, 0.5239], ["Ga", 0.5, 0.5, 0.5239], ["Ga", 0.6667, 0.8333, 0.5239], ["Ga", 0.5, 0.0, 0.5239], ["Ga", 0.6667, 0.3333, 0.5239], ["Ga", 0.8333, 0.6667, 0.5239], ["Ga", 0.8333, 0.1667, 0.5239], ["N", 0.1667, 0.6667, 0.5092], ["N", 0.3333, 1.0, 0.5092], ["N", 0.1667, 0.1667, 0.5092], ["N", 0.3333, 0.5, 0.5092], ["N", 0.5, 0.8333, 0.5092], ["N", 0.5, 0.3333, 0.5092], ["N", 0.6667, 0.6667, 0.5092], ["N", 0.8333, 1.0, 0.5092], ["N", 0.6667, 0.1667, 0.5092], ["N", 0.8333, 0.5, 0.5092], ["N", 0.0, 0.8333, 0.5092], ["N", 1.0, 0.3333, 0.5092], ["Ga", 0.1667, 0.6667, 0.4644], ["Ga", 0.3333, 1.0, 0.4644], ["Ga", 0.1667, 0.1667, 0.4644], ["Ga", 0.3333, 0.5, 0.4644], ["Ga", 0.5, 0.8333, 0.4644], ["Ga", 0.5, 0.3333, 0.4644], ["Ga", 0.6667, 0.6667, 0.4644], ["Ga", 0.8333, 1.0, 0.4644], ["Ga", 0.6667, 0.1667, 0.4644], ["Ga", 0.8333, 0.5, 0.4644], ["Ga", 0.0, 0.8333, 0.4644], ["Ga", 1.0, 0.3333, 0.4644], ["N", 0.0, 0.5, 0.4497], ["N", 0.1667, 0.8333, 0.4497], ["N", 0.0, 0.0, 0.4497], ["N", 0.1667, 0.3333, 0.4497], ["N", 0.3333, 0.6667, 0.4497], ["N", 0.3333, 0.1667, 0.4497], ["N", 0.5, 0.5, 0.4497], ["N", 0.6667, 0.8333, 0.4497], ["N", 0.5, 0.0, 0.4497], ["N", 0.6667, 0.3333, 0.4497], ["N", 0.8333, 0.6667, 0.4497], ["N", 0.8333, 0.1667, 0.4497], ["Ga", 0.0, 0.5, 0.4048], ["Ga", 0.1667, 0.8333, 0.4048], ["Ga", 0.0, 0.0, 0.4048], ["Ga", 0.1667, 0.3333, 0.4048], ["Ga", 0.3333, 0.6667, 0.4048], ["Ga", 0.3333, 0.1667, 0.4048], ["Ga", 0.5, 0.5, 0.4048], ["Ga", 0.6667, 0.8333, 0.4048], ["Ga", 0.5, 0.0, 0.4048], ["Ga", 0.6667, 0.3333, 0.4048], ["Ga", 0.8333, 0.6667, 0.4048], ["Ga", 0.8333, 0.1667, 0.4048], ["N", 0.1667, 0.6667, 0.3902], ["N", 0.3333, 1.0, 0.3902], ["N", 0.1667, 0.1667, 0.3902], ["N", 0.3333, 0.5, 0.3902], ["N", 0.5, 0.8333, 0.3902], ["N", 0.5, 0.3333, 0.3902], ["N", 0.6667, 0.6667, 0.3902], ["N", 0.8333, 1.0, 0.3902], ["N", 0.6667, 0.1667, 0.3902], ["N", 0.8333, 0.5, 0.3902], ["N", 0.0, 0.8333, 0.3902], ["N", 1.0, 0.3333, 0.3902], ["H", 0.3333, 1.0, 0.3668], ["H", 0.1667, 0.1667, 0.3668], ["H", 0.3333, 0.5, 0.3668], ["H", 0.5, 0.8333, 0.3668], ["H", 0.6667, 0.6667, 0.3668], ["H", 0.6667, 0.1667, 0.3668], ["H", 0.8333, 0.5, 0.3668], ["H", 0.0, 0.8333, 0.3668], ["H", 1.0, 0.3333, 0.3668], ["Ga", 0.9956, 0.4953, 0.9984], ["Ga", 0.1641, 0.832, 0.9995], ["Ga", 0.9963, 0.9939, 0.9996], ["Ga", 0.1655, 0.3313, 0.9997], ["Ga", 0.3328, 0.663, 0.9953], ["Ga", 0.3346, 0.1633, 0.9993], ["Ga", 0.4999, 0.497, 0.0021], ["Ga", 0.6663, 0.8308, 0.0027], ["Ga", 0.5011, 0.9985, 0.0001], ["Ga", 0.6676, 0.3299, 0.0004], ["Ga", 0.8324, 0.6631, 0.0008], ["Ga", 0.829, 0.1604, 0.0014], ["N", 0.1664, 0.6636, 0.0117], ["N", 0.3325, 0.9964, 0.0143], ["N", 0.166, 0.1636, 0.013], ["N", 0.3315, 0.4993, 0.0139], ["N", 0.4954, 0.8277, 0.0136], ["N", 0.4987, 0.3295, 0.0151], ["N", 0.666, 0.6632, 0.016], ["N", 0.8335, 0.9972, 0.016], ["N", 0.6653, 0.1632, 0.0159], ["N", 0.8338, 0.4975, 0.0154], ["N", 0.9992, 0.8306, 0.0152], ["N", 0.9988, 0.3307, 0.0142], ["Ga", 0.1669, 0.6661, 0.058], ["Ga", 0.3333, 0.9996, 0.0591], ["Ga", 0.1667, 0.1663, 0.0587], ["Ga", 0.3329, 0.5007, 0.0589], ["Ga", 0.4983, 0.8321, 0.0589], ["Ga", 0.5, 0.3326, 0.0596], ["Ga", 0.667, 0.6661, 0.0602], ["Ga", 0.8339, 0.0001, 0.0601], ["Ga", 0.6664, 0.1664, 0.0599], ["Ga", 0.8336, 0.4997, 0.0595], ["Ga", 0.9999, 0.833, 0.0595], ["Ga", 0.9999, 0.3335, 0.0591], ["N", 0.0, 0.5, 0.0742], ["N", 0.1667, 0.8333, 0.0742], ["N", 0.0, 0.0, 0.0742], ["N", 0.1667, 0.3333, 0.0742], ["N", 0.3333, 0.6667, 0.0742], ["N", 0.3333, 0.1667, 0.0742], ["N", 0.5, 0.5, 0.0742], ["N", 0.6667, 0.8333, 0.0742], ["N", 0.5, 0.0, 0.0742], ["N", 0.6667, 0.3333, 0.0742], ["N", 0.8333, 0.6667, 0.0742], ["N", 0.8333, 0.1667, 0.0742], ["Ga", 0.0, 0.5, 0.119], ["Ga", 0.1667, 0.8333, 0.119], ["Ga", 0.0, 0.0, 0.119], ["Ga", 0.1667, 0.3333, 0.119], ["Ga", 0.3333, 0.6667, 0.119], ["Ga", 0.3333, 0.1667, 0.119], ["Ga", 0.5, 0.5, 0.119], ["Ga", 0.6667, 0.8333, 0.119], ["Ga", 0.5, 0.0, 0.119], ["Ga", 0.6667, 0.3333, 0.119], ["Ga", 0.8333, 0.6667, 0.119], ["Ga", 0.8333, 0.1667, 0.119], ["N", 0.1667, 0.6667, 0.1337], ["N", 0.3333, 1.0, 0.1337], ["N", 0.1667, 0.1667, 0.1337], ["N", 0.3333, 0.5, 0.1337], ["N", 0.5, 0.8333, 0.1337], ["N", 0.5, 0.3333, 0.1337], ["N", 0.6667, 0.6667, 0.1337], ["N", 0.8333, 1.0, 0.1337], ["N", 0.6667, 0.1667, 0.1337], ["N", 0.8333, 0.5, 0.1337], ["N", 0.0, 0.8333, 0.1337], ["N", 1.0, 0.3333, 0.1337], ["Ga", 0.1667, 0.6667, 0.1785], ["Ga", 0.3333, 1.0, 0.1785], ["Ga", 0.1667, 0.1667, 0.1785], ["Ga", 0.3333, 0.5, 0.1785], ["Ga", 0.5, 0.8333, 0.1785], ["Ga", 0.5, 0.3333, 0.1785], ["Ga", 0.6667, 0.6667, 0.1785], ["Ga", 0.8333, 1.0, 0.1785], ["Ga", 0.6667, 0.1667, 0.1785], ["Ga", 0.8333, 0.5, 0.1785], ["Ga", 0.0, 0.8333, 0.1785], ["Ga", 1.0, 0.3333, 0.1785], ["N", 0.0, 0.5, 0.1932], ["N", 0.1667, 0.8333, 0.1932], ["N", 0.0, 0.0, 0.1932], ["N", 0.1667, 0.3333, 0.1932], ["N", 0.3333, 0.6667, 0.1932], ["N", 0.3333, 0.1667, 0.1932], ["N", 0.5, 0.5, 0.1932], ["N", 0.6667, 0.8333, 0.1932], ["N", 0.5, 0.0, 0.1932], ["N", 0.6667, 0.3333, 0.1932], ["N", 0.8333, 0.6667, 0.1932], ["N", 0.8333, 0.1667, 0.1932], ["Ga", 0.0, 0.5, 0.238], ["Ga", 0.1667, 0.8333, 0.238], ["Ga", 0.0, 0.0, 0.238], ["Ga", 0.1667, 0.3333, 0.238], ["Ga", 0.3333, 0.6667, 0.238], ["Ga", 0.3333, 0.1667, 0.238], ["Ga", 0.5, 0.5, 0.238], ["Ga", 0.6667, 0.8333, 0.238], ["Ga", 0.5, 0.0, 0.238], ["Ga", 0.6667, 0.3333, 0.238], ["Ga", 0.8333, 0.6667, 0.238], ["Ga", 0.8333, 0.1667, 0.238], ["N", 0.1667, 0.6667, 0.2527], ["N", 0.3333, 1.0, 0.2527], ["N", 0.1667, 0.1667, 0.2527], ["N", 0.3333, 0.5, 0.2527], ["N", 0.5, 0.8333, 0.2527], ["N", 0.5, 0.3333, 0.2527], ["N", 0.6667, 0.6667, 0.2527], ["N", 0.8333, 1.0, 0.2527], ["N", 0.6667, 0.1667, 0.2527], ["N", 0.8333, 0.5, 0.2527], ["N", 0.0, 0.8333, 0.2527], ["N", 1.0, 0.3333, 0.2527], ["H", 0.3333, 1.0, 0.2761], ["H", 0.1667, 0.1667, 0.2761], ["H", 0.3333, 0.5, 0.2761], ["H", 0.5, 0.8333, 0.2761], ["H", 0.6667, 0.6667, 0.2761], ["H", 0.6667, 0.1667, 0.2761], ["H", 0.8333, 0.5, 0.2761], ["H", 0.0, 0.8333, 0.2761], ["H", 1.0, 0.3333, 0.2761], ["N", 0.3578, 0.282, 0.7914], ["O", 0.47, 0.5473, 0.6867], ["Ti", 0.6538, 0.1136, 0.9309], ["O", 0.8441, 0.3355, 0.7975], ["Ti", 0.3203, 0.4483, 0.8114], ["N", 0.8267, 0.6554, 0.9574], ["N", 0.8544, 0.7208, 0.8005], ["Be", 0.0572, 0.1384, 0.8235], ["O", 0.6561, 0.4728, 0.9118], ["N", 0.5156, 0.7959, 0.7296], ["Ti", 0.1823, 0.1483, 0.7707], ["N", 0.3609, 0.377, 0.8474], ["Ti", 0.788, 0.0005, 0.8116], ["Ti", 0.2338, 0.6705, 0.8083], ["Ti", 0.6854, 0.6939, 0.8203], ["Be", 0.3825, 0.0015, 0.7875], ["O", 0.6371, 0.308, 0.6844], ["O", 0.9228, 0.5531, 0.8383], ["N", 0.9175, 0.142, 0.8372], ["Ti", 0.0252, 0.3583, 0.8193], ["O", 0.152, 0.8642, 0.6866], ["Be", 0.5599, 0.0534, 0.8184], ["N", 0.0735, 0.517, 0.7879], ["O", 0.2174, 0.5169, 0.7223], ["O", 0.3367, 0.8696, 0.9067], ["N", 0.214, 0.5207, 0.8344], ["N", 0.089, 0.7473, 0.7906], ["Ti", 0.0485, 0.4799, 0.7465], ["O", 0.3911, 0.3541, 0.9105], ["O", 0.8593, 0.9982, 0.7316], ["O", 0.9716, 0.9704, 0.9578], ["O", 0.5158, 0.0065, 0.958], ["O", 0.5009, 0.4976, 0.9594], ["O", 0.1581, 0.3112, 0.6835], ["Ti", 0.3889, 0.9, 0.8575], ["O", 0.6996, 0.4333, 0.7843], ["O", 0.3672, 0.9414, 0.7521], ["N", 0.1607, 0.7047, 0.7296], ["O", 0.6807, 0.8227, 0.9608], ["O", 0.9651, 0.7906, 0.7376], ["Ti", 0.8381, 0.8418, 0.7036], ["O", 0.1799, 0.0276, 0.7375], ["Ti", 0.9797, 0.6594, 0.7108], ["Ti", 0.9927, 0.1773, 0.7103], ["O", 0.0209, 0.0109, 0.6865], ["O", 0.1633, 0.3483, 0.9565], ["O", 0.1558, 0.8545, 0.9571], ["Be", 0.1808, 0.6137, 0.6993], ["N", 0.1459, 0.9733, 0.9076], ["Ti", 0.1648, 0.8561, 0.754], ["N", 0.822, 0.1442, 0.9579], ["Ti", 0.6448, 0.8148, 0.8848], ["O", 0.6861, 0.0726, 0.798], ["Ti", 0.85, 0.9982, 0.9316], ["Ti", 0.6772, 0.2438, 0.7752], ["O", 0.4489, 0.7746, 0.8733], ["Ti", 0.3294, 0.456, 0.9332], ["Ti", 0.5276, 0.6859, 0.7639], ["Ti", 0.8261, 0.5103, 0.9342], ["O", 0.532, 0.2713, 0.7445], ["O", 0.9657, 0.4674, 0.9559], ["Be", 0.1653, 0.9961, 0.869], ["N", 0.6904, 0.8231, 0.7861], ["Be", 0.177, 0.0125, 0.6999], ["O", 0.2118, 0.7603, 0.8452], ["Ti", 0.5131, 0.4422, 0.8749], ["O", 0.5684, 0.0698, 0.8549], ["Ti", 0.6898, 0.0191, 0.7119], ["Ti", 0.0346, 0.6708, 0.8682], ["Ti", 0.3564, 0.2139, 0.8328], ["Ti", 0.5214, 0.3048, 0.9344], ["Ti", 0.85, 0.8358, 0.7676], ["N", 0.9772, 0.1681, 0.9092], ["O", 0.511, 0.1575, 0.9096], ["N", 0.8021, 0.8209, 0.9099], ["Ti", 0.8758, 0.186, 0.8778], ["O", 0.7008, 0.7158, 0.7332], ["O", 0.5137, 0.1495, 0.7992], ["O", 0.1561, 0.0965, 0.8421], ["N", 0.8383, 0.1456, 0.6864], ["Ti", 0.5234, 0.4084, 0.7707], ["O", 0.1516, 0.6151, 0.8907], ["Be", 0.5036, 0.1541, 0.8722], ["N", 0.6931, 0.8396, 0.6837], ["O", 0.331, 0.6425, 0.9516], ["Ti", 0.0545, 0.8792, 0.8137], ["N", 0.9869, 0.0016, 0.7917], ["O", 0.0015, 0.3678, 0.865], ["O", 0.8556, 0.6903, 0.6837], ["O", 0.0286, 0.5445, 0.6841], ["O", 0.3555, 0.161, 0.9568], ["O", 0.633, 0.6197, 0.8608], ["O", 0.531, 0.2973, 0.8577], ["O", 0.1958, 0.2602, 0.7374], ["Ti", 0.3287, 0.698, 0.9091], ["O", 0.0411, 0.8415, 0.8554], ["Ti", 0.3841, 0.839, 0.7167], ["O", 0.4491, 0.4934, 0.7442], ["Ti", 0.9844, 0.8221, 0.9278], ["N", 0.1343, 0.2877, 0.8013], ["O", 0.2362, 0.0075, 0.7926], ["O", 0.3628, 0.6427, 0.7854], ["O", 0.2575, 0.4865, 0.8995], ["N", 0.6688, 0.3272, 0.9575], ["Ti", 0.517, 0.1773, 0.7083], ["Be", 0.1575, 0.489, 0.872], ["Be", 0.5772, 0.7028, 0.7049], ["O", 0.3162, 0.7131, 0.6818], ["O", 0.6701, 0.1447, 0.7383], ["O", 0.3407, 0.1435, 0.6881], ["N", 0.9476, 0.6572, 0.9065], ["O", 0.9761, 0.2947, 0.7375], ["N", 0.5163, 0.0018, 0.6907], ["N", 0.6933, 0.995, 0.904], ["Ti", 0.9628, 0.299, 0.9372], ["O", 0.5216, 0.6575, 0.9121], ["N", 0.5377, 0.5557, 0.7987], ["Ti", 0.2875, 0.9884, 0.9303], ["O", 0.9029, 0.5179, 0.7413], ["Ti", 0.9032, 0.5498, 0.7961], ["Ti", 0.304, 0.4213, 0.7134], ["Ti", 0.6684, 0.6775, 0.9387], ["O", 0.411, 0.9022, 0.8132], ["O", 0.7093, 0.866, 0.8438], ["O", 0.334, 0.0448, 0.8614], ["O", 0.82, 0.2857, 0.91]]}, "definitions": "The barrier for holes is the channel's valence edge less the insulator's, and that for electrons is the insulator's conduction edge less the channel's. By our own rule, the glass's valence edge passes over one filled level for every 20 anions, which in oxides usually puts it 0.2 to 0.7 eV under the highest, and with nitrogen can put it further. Its conduction edge passes over up to as many empty levels that are spread over fewer than ten atoms.", "run_times": ["r²SCAN and HSE06 on the channel's crystal (4 atoms): 11 s on 16 vCPUs (Intel Xeon).", "melt, quench and vibrations of the glass with PET-MAD, 6 runs (113 atoms): 1,085 to 2,674 s each on 4 vCPUs (AMD EPYC, Intel Xeon).", "r²SCAN relaxation of the glass in the DFT code, 6 runs (113 atoms): 223 to 890 s each on 16 vCPUs (AMD EPYC, Intel Xeon).", "levels of the glass in the DFT code, once with HSE06 and twice with dielectric-dependent PBE0, 6 runs (113 atoms): 370 to 786 s each on 16 vCPUs (AMD EPYC, Intel Xeon).", "melt and quench of the insulator on the channel with PET-MAD, 10 runs (294 atoms): 917 to 1,589 s each on 16 vCPUs (AMD EPYC, Intel Xeon).", "r²SCAN relaxation of the stack in the DFT code, 10 runs (384 atoms): 327 to 1,769 s each on 16 vCPUs (Intel Xeon)."]}